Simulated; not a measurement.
{"formula": "K4Ge(P2S6)2", "space_group": "C2/c", "property": "relaxed structure and ground state", "method": {"name": "PBE", "program": "VASP 6.6.1", "in_general": "The crystal is relaxed with density functional theory in VASP, a plane-wave PAW code, using PBE, a GGA functional, with spin. DFT starts from a learned potential's guess (PET-MAD or PET-OMat) where that lies near the starting structure, and from the starting structure too where the guess goes far. A few collinear magnetic orders are tried wherever a moment survives, and the relaxation keeps the starting symmetry unless such an order lowers it. All this is at 0 K, for perfectly ordered crystals, without zero-point energy, spin–orbit coupling, a Hubbard U or long-range dispersion forces. VASP gives the energies, forces and stresses, and our own optimiser moves the atoms and the cell, with the stress corrected for the finite cutoff."}, "values": {"volume_Å3_per_atom": 28.79, "density_g_per_cm3": 2.03, "formation_energy_eV_per_atom": -0.675, "band_gap_eV": 2.15, "least_direct_gap_eV": 2.2, "magnetic_order": "none"}, "structure": {"cell": {"a": 12.738, "b": 8.148, "c": 23.767, "beta": 101.34}, "sites": [["K", "8f", 0.1054, 0.0806, 0.1784], ["K", "8f", 0.1893, 0.483, 0.5436], ["Ge", "4e", 0, 0.5394, 0.25], ["P", "8f", 0.1002, 0.2939, 0.8744], ["P", "8f", 0.1444, 0.4341, 0.3829], ["S", "8f", 0.0382, 0.311, 0.4173], ["S", "8f", 0.0571, 0.3227, 0.6799], ["S", "8f", 0.0796, 0.2129, 0.9498], ["S", "8f", 0.138, 0.3778, 0.2921], ["S", "8f", 0.1959, 0.1698, 0.8322], ["S", "8f", 0.2025, 0.0854, 0.5783]], "relaxed_in": "PBE", "starting_structure": "a measured one from the Crystallography Open Database", "before_relaxation": {"space_group": "C2/c", "cell": {"a": 12.169, "b": 7.838, "c": 23.185, "beta": 100.19}, "sites": [["K", "8f", 0.0974, 0.0821, 0.1841], ["K", "8f", 0.1862, 0.4786, 0.5458], ["Ge", "4e", 0, 0.5367, 0.25], ["P", "8f", 0.0955, 0.2906, 0.874], ["P", "8f", 0.1473, 0.4357, 0.3834], ["S", "8f", 0.0406, 0.3019, 0.4192], ["S", "8f", 0.0655, 0.3275, 0.6797], ["S", "8f", 0.0764, 0.2097, 0.9511], ["S", "8f", 0.1413, 0.3722, 0.2922], ["S", "8f", 0.1899, 0.159, 0.8285], ["S", "8f", 0.1951, 0.0711, 0.5783]]}}, "measured": ["Measured at an unlisted temperature: a = 12.169 Å, b = 7.838 Å, c = 23.185 Å and β = 100.19° (Morris et al., Journal of the American Chemical Society, 2012; COD 4119038). The relaxed volume is 11.1% larger. In the measured cell, the relaxed fractional coordinates put every atom within 0.18 Å of its measured place."], "notes_on_the_results": {"notes": ["Relaxed K₄Ge(P₂S₆)₂: space group C2/c, 42 atoms in the primitive cell, 28.79 Å³ per atom, 2.03 g/cm³", "Neighbours: K1 has 6 S at 3.19 to 3.61 Å [3 more S at 4.10 to 4.21 Å]. K2 has 7 S at 3.34 to 3.62 Å [3 more S at 4.10 to 4.17 Å]. Ge has 4 S (2 at 2.25 and 2 at 2.27 Å) [GeS₄ tetrahedron, angles 106 to 120°]. P1 and P2 have 3 S at 1.97 to 2.19 Å and 1 P at 2.29 Å. S1 and S6 have 1 P at 1.98 to 1.99 Å and 3 K at 3.19 to 3.62 Å. S2 has 1 P at 2.17 Å, 1 Ge at 2.25 Å (P–S–Ge 96°) and 1 K at 3.35 Å. S3 and S5 have 1 P at 1.97 to 2.00 Å and 2 K at 3.29 to 3.47 Å. S4 has 1 P at 2.19 Å, 1 Ge at 2.27 Å (P–S–Ge 101°) and 2 K at 3.59 and 3.61 Å. The shortest K–P distance is 3.77 Å.", "Formation energy: −0.675 eV per atom, from bcc K (space group Im-3m), Ge (space group Fd-3m), black P (space group Cmce; measured enthalpies usually start from red P or else from white P, which lies higher) and orthorhombic S₈ (space group Fddd).", "Magnetism: no moments survive from a start with parallel spins.", "Band gap (PBE): 2.15 eV, indirect, from a point near k = (0.45, 0.02, −0.54) to a point near k = (0, 0.17, 0). At their nearest, the two edges' k-points lie 0.27 Å⁻¹ apart. The least direct gap is 2.20 eV, at Γ. Here k is in the reciprocal axes of the conventional cell."]}, "run_times": {"this_calculation": ["The learned potential PET-MAD, first guess at the structure, which DFT may not use (42 atoms): 14 s on 4 vCPUs (AMD EPYC).", "VASP, PBE single point, 2 runs (42 atoms): 3.8 min (9 k-points, spin-polarised, light settings) and 5.9 min (16 k-points) on 32 vCPUs (Intel Xeon).", "The learned potential PET-OMat, finite-difference Hessian to precondition DFT's relaxation (42 atoms): 12 s on 4 vCPUs (AMD EPYC).", "VASP, PBE relaxation (42 atoms, 9 k-points, 6 steps): 14 min on 32 vCPUs (Intel Xeon).", "VASP, PBE single point with band energies (42 atoms, 9 k-points, bands at 97 k-points): 40 min on 32 vCPUs (Intel Xeon).", "Together these used 34 vCPU-hours."]}}